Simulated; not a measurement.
{"formula": "Sr2MnPd3Ge4", "space_group": "P-4m2", "property": "magnetic ground state among collinear orders", "method": {"name": "r²SCAN", "program": "dft", "known_error": "On metals of V to Ni other than oxides and halides in our tests, it told rightly whether a magnet has a net moment or is an antiferromagnet in 82 of 96, made strong magnets' net moments 14% too large on average, and gave moments to 13 of 22 that have no magnetic order. Its competing phases and elements may have used any of our builds. Put on one zero, their energies agreed within 0.13 meV per atom in nine of ten, but about one magnetic run in fifty ended in another state."}, "notes": ["The moments are spins alone, and a site's is that within a sphere whose radius is about 0.4 of its atom's shortest bond.", "A label such as Ge3 counts that element's sites, in the structure's order.", "The polarisation is averaged over about 0.1 eV.", "Moments that are too large can reverse the polarisation's sign, as they do in iron.", "In our tests r²SCAN made most magnetic metals' net moments too large, a few by over half. A weak moment can be several times too large, and even a large one may not be real."], "caution": "Some of these results are doubtful; see the notes after them.", "values": {"magnetic_order": "ferromagnetic", "kind_of_order_is_decided_in_this_method": false, "net_moment_μB_per_formula_unit": 3.57, "magnetisation_T": 0.21, "site_moments_μB": {"Mn": 3.78, "Ge3": -0.12}, "spin_polarisation_at_fermi_level_percent": 8, "list_of_orders": [{"order": "parallel spins", "energy_meV_per_magnetic_atom": 0}, {"order": "spins opposed in none of the Mn–Mn pairs at 4.37 Å and all at 10.46 Å", "energy_meV_per_magnetic_atom": 12.3}, {"order": "spins opposed in 1/4 of the Mn–Mn pairs at 4.37 Å and none at 10.46 Å", "energy_meV_per_magnetic_atom": 35}, {"order": "spins opposed in half of the Mn–Mn pairs at 4.37 Å and all at 10.46 Å", "energy_meV_per_magnetic_atom": 54}, {"order": "spins opposed in all of the Mn–Mn pairs at 4.37 Å and none at 10.46 Å", "energy_meV_per_magnetic_atom": 147}]}, "structure": {"cell": {"a": 4.367, "c": 10.457}, "sites": [["Sr", "2g", 0, 0.5, 0.2533], ["Mn", "1a", 0, 0, 0], ["Pd", "1b", 0.5, 0.5, 0], ["Pd", "2g", 0, 0.5, 0.6247], ["Ge", "1c", 0.5, 0.5, 0.5], ["Ge", "1d", 0, 0, 0.5], ["Ge", "2g", 0, 0.5, 0.8719]], "relaxed_in": "r²SCAN", "starting_structure": "a calculated one from the Alexandria database"}, "ground_state": {"method": "r²SCAN", "program": "dft", "energy_above_hull_meV_per_atom": 37}, "notes_on_the_results": {"notes": ["By their coarse meshes of k-points, the list's energies can be several meV off.", "The magnetic order is undecided, since the lowest states are too close to rank with confidence. One of them has opposed spins and no net moment, and the values are for another.", "This is the lowest state found from seven collinear starts. The list's distances and energies, per Mn, are from rougher runs with fewer k-points, on the structure relaxed from parallel spins. With the two compared states relaxed and with the full k-points, the best other state lies 4.0 meV per Mn higher. The list leaves out further states, from +63 up."]}}